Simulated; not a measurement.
{"formula": "LaGdO2I2", "space_group": "P4mm", "property": "magnetocrystalline anisotropy and orbital moments", "method": {"name": "r²SCAN with spin–orbit coupling, in the projected form, by second variation, and then self-consistently", "program": "dft", "known_error": "On insulators of Gd and Eu in our tests, the results that passed our checks missed the measured anisotropy by up to 0.4 meV for each such atom. r²SCAN has no unique form for spins that can tilt. On 60 random magnets with small cells, in the DFT code but with older PAW data and coarser k-meshes, the spin–orbit part in its multicollinear form, which we trust less, differed from the projected form's by a median of 21%, and had the other sign for 6."}, "notes": ["These values belong to the calculated collinear order, which may well not be the real one, and another order would have others.", "In the calculated order, spins are opposed in all of the Gd–Gd pairs at 4.05 Å and in none at 5.73 Å. The real crystal's pattern can be another.", "A half-filled f shell has next to no orbital moment, so its own anisotropy is small. In our tests on gadolinium and on compounds of it and of europium, the results that passed our checks missed the measured anisotropy by up to 0.4 meV for each such atom in insulators, in r²SCAN, and by up to 1.8 in metals, in PBEsol.", "The anisotropy is for 0 K, and includes the dipolar energy. We haven't tested the orbital moments against measurements.", "The remaining notes are on the crystal's structure and ground state.", "The gap in r²SCAN+rVV10 is typically 20 to 30% too narrow, by our tests.", "With spin–orbit coupling a gap in r²SCAN+rVV10 is usually too narrow, so it needn't be nearer the real one than the gap without.", "r²SCAN+rVV10 can choose the wrong magnetic order, or give one to a crystal that really has none."], "structure": {"cell": {"a": 4.054, "c": 9.202}, "sites": [["La", "1a", 0, 0, 0], ["Gd", "1b", 0.5, 0.5, 0.2514], ["O", "2c", 0.5, 0, 0.1334], ["I", "1a", 0, 0, 0.4533], ["I", "1b", 0.5, 0.5, 0.7931]], "relaxed_in": "r²SCAN+rVV10", "starting_structure": "a calculated one from the Open Quantum Materials Database"}, "values": {"anisotropy_constant_MJ_per_m3": 0.19, "anisotropy_energy_meV_per_magnetic_atom": 0.18, "easy_axis": "c", "direction_is_clear_of_the_known_error": false, "orbital_moments_μB": {"spins along c": {"Gd": 0.019}, "spins along a": {"Gd": 0.016}}}, "ground_state": {"method": "r²SCAN+rVV10", "program": "dft", "energy_above_hull_meV_per_atom": 13, "magnetic_order": "antiferromagnetic"}, "notes_on_the_results": {"notes": ["Spin–orbit coupling is added to the collinear state by second variation, and then self-consistently. In r²SCAN the spin moments within atomic spheres are Gd ±6.86 μB. Without spin–orbit coupling, and on a rough k-mesh, the gap is about 3.5 eV. With the coupling, the narrowest in the self-consistent runs is 3.05 eV.", "The easy axis comes out as c. Spins at right angles to it, along a, cost 0.178 meV per magnetic atom more, so K = 0.188 MJ/m³. K is less than semilocal functionals can miss by for half-filled f shells, so which direction is easier isn't settled.", "In meV per magnetic atom, the energy along a less that along c is made of +0.106 from spin–orbit coupling in second variation, −0.006 from making it self-consistent and +0.077 from the dipolar fields between the atoms (without a sample's shape). Half the change in each element's spin–orbit energy is La +0.003, Gd +0.055, O +0.009, I −0.005. That splits what two elements cause together equally between them, and would add up to the first part if second order were exact. Here the shares add up to +0.061, which is far from it, so they are at best a rough guide to which element causes the anisotropy.", "Orbital moments are means over a site's atoms, projected on orthogonalised (Löwdin) atomic orbitals, in second variation, and positive where parallel to the atom's spin.", "The dipolar part is summed over the spin density of the run without spin–orbit coupling. It leaves out each atom's field on itself, taking an atom to be all the points that lie nearest to it. With touching spheres as the atoms, it would be +0.079 meV per magnetic atom, in place of +0.077.", "In its projected form, r²SCAN sees the spin density only along the direction that is being tested, so a tilt of the spins away from that direction has no exchange field.", "The finest k-mesh has 256 points, with a smearing of 0.05 eV. The directions are compared by their free energies at that smearing. The PAW data and the cutoff, of 594 eV, are the defaults of the DFT code."]}, "run_times": {"this_property": ["r²SCAN single point (12 atoms, 32 k-points, spin-polarised): 24 s on 16 vCPUs (Intel Xeon).", "NumPy and SciPy, dipolar sum over the spin density: 9 s on 16 vCPUs (Intel Xeon).", "r²SCAN single point with force-theorem magnetic anisotropy, continued from the converged state, 2 runs (12 atoms, 32 k-points, spin-polarised): 32 s and 80 s (256-point k-mesh for the non-self-consistent bands) on 16 vCPUs (Intel Xeon).", "r²SCAN+SOC single point, 2 runs (12 atoms, 256 k-points, non-collinear): 68 to 99 s each on 16 vCPUs (Intel Xeon).", "Together these used 83 vCPU-minutes."]}}